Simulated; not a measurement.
{"formula": "KMn2O4", "space_group": "P-1", "property": "altermagnetism and spin splitting", "method": {"name": "r²SCAN+U (U = 1.7 eV on Mn)", "program": "dft", "known_error": "Its classing of a given order agreed with a second analysis for all 137 antiferromagnets in our tests, so it is as sure as the calculated order and structure."}, "notes": ["The remaining notes are on the crystal's structure and ground state.", "In our tests on oxides, the gap in r²SCAN with a U missed measured ones by 0.5 eV on average, and was about as often too wide as too narrow.", "r²SCAN+U can choose the wrong magnetic order, or give one to a crystal that really has none."], "caution": "The crystal's structure or ground state is in some doubt; see the notes after the results.", "values": {"is_altermagnet": false, "largest_spin_moment_within_a_sphere_μB": 3.31}, "structure": {"cell": {"a": 2.98, "b": 5.064, "c": 6.5, "alpha": 104.96, "beta": 91.25, "gamma": 93.48}, "sites": [["K", "1a", 0, 0, 0], ["Mn", "1f", 0.5, 0, 0.5], ["Mn", "1g", 0, 0.5, 0.5], ["O", "2i", 0.0251, 0.2081, 0.6545], ["O", "2i", 0.4653, 0.7408, 0.6638]], "relaxed_in": "r²SCAN+U (U = 1.7 eV on Mn)", "starting_structure": "a calculated one from the Materials Project"}, "ground_state": {"method": "r²SCAN+U", "program": "dft", "energy_above_hull_meV_per_atom": 33, "magnetic_order": "antiferromagnetic"}, "notes_on_the_results": {"notes": ["In the calculated order, spins are opposed in all of the Mn1–Mn2 pairs at 2.86 Å and in all of the Mn1–Mn1 pairs at 2.98 Å. An element's sites are numbered as they come in the structure. The real crystal's pattern can be another.", "It isn't an altermagnet, since a translation takes one spin's atoms to the other's, which makes the two spins' bands the same at every k-point. None of the orders that were searched is one.", "The remaining notes are on the crystal's structure and ground state.", "The crystal lies 33 meV per atom above another structure of this formula, one built by analogy with a form of NaFe₂O₄, in space group Pmmn."]}}